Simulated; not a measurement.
{"stack_from_the_bottom_up": "Ti(0001) | MoSi2(110)", "subject": "The electrical resistance and the adhesion of a clean, sharp join of two conductors, as at the floor of a via in a chip's wiring.", "series": ["Sharp joins with Ti(0001) (what changes is the other conductor, and with it the match of the lattices)", "Sharp joins with MoSi2(110) (what changes is the other conductor, and with it the match of the lattices)"], "method": {"structure": "Plane-wave PAW r²SCAN in our DFT code, at 0 K, with a smooth cutoff centred on 450 eV and no spin–orbit coupling. The slab has 80 atoms and 53 Å², with vacuum beyond it and a dipole correction. Its crystals share one plane lattice, at which each bulk was relaxed along the normal. Each lead's outer planes keep that bulk's spacing, and the upper ones move as one block. The rest was relaxed with 16 k-points in the plane and 0.2 eV of Gaussian smearing, with spin. The candidate forms were ranked without spin, and only the lowest few were tried with it.", "search": "The learned potentials PET-MAD-XS and PET-MAD proposed forms, in 450 relaxations and short anneals. Those varied each crystal's translation and twin, and the number of each lead's atoms at its face (by whole formula units), which come from or go to its bulk. 2 of 2 independent searches ended within 0.01 J/m² of PET-MAD's lowest. r²SCAN relaxed 3 forms, and the lowest that kept both leads' crystals whole is given, whose start PET-MAD had put 0.23 J/m² over its own. The faces, their terminations and orientation, and the repeat were chosen, and not searched. The interfaces were kept sharp, so mixing and reaction weren't tried.", "resistance": "Landauer transmission at zero bias between two semi-infinite perfect crystals, from plane-wave PAW DFT in our DFT code, in r²SCAN, PBEsol and LAK (the meta-GGA of Lebeda, Aschebrock and Kümmel), all on one structure. The junction's potential comes from a slab of 160 atoms, with about 15 Å or more of each crystal, k-points that span 38 Å or more, a Gaussian smearing of 0.1 eV and no search for lower electronic states. Each crystal's potential comes from a bulk run of its own. The plane waves fade out smoothly around 450 eV in r²SCAN, 330 eV in PBEsol and 570 eV in LAK. The conductance per area, G, is averaged over the electrons' energies at 300 K, with the atoms at rest, and is summed over 1,086 inequivalent k-points in r²SCAN, which the program refined. With G₁ and G₂ the perfect crystals' ballistic conductances, the specific resistance is 1/G − (1/G₁ + 1/G₂)/2, a formula that takes the arriving electrons' directions to be randomised. 1 fΩ m² is 10⁻¹⁵ Ω m².", "adhesion": "The work of adhesion parts two materials. A bare lead is left with a perfect, pure face, for which any atoms come from or go to its bulk. Each half keeps the stack's plane lattice, and was shaken and relaxed by r²SCAN, with no search for reconstructions. The energies are single points with 36 k-points and 0.15 eV of smearing, extrapolated to none, each with a search for lower electronic states, which tries other magnetic orders in r²SCAN only. PBEsol and RPBE use r²SCAN's structures, scaled evenly to their own mean volume of the two leads."}, "checks_and_errors": {"resistance": "This method missed its lab check. On sharp joins of 27 pairs of elemental metals, the main method differed from the resistances measured in cold, mostly sputtered multilayers by a factor of 1.8 on average, with 16 too high, and several off by over threefold. A magnet counted by a quarter of the sum of its two spins' resistances. Without the 4 pairs that mix most in those samples the mean factor was 1.6. Where two pairs' measurements differ by over 75%, it ordered them rightly 83% of the time. Through a layer of h-BN it was many orders of magnitude under the one measurement, whose transferred sheet may not have been in clean contact. We found no usable measurement for a conducting liner, a residue or a compound's join. As a second code, SIESTA with TBtrans repeated 88 of our smaller junctions in PBEsol, on the same structures and by the same formula. Of those, 53 had a liner or residue, and 81 were drawn at random. It gave no result on 2 more. It hadn't finished 2 more. Our DFT code's whole resistance differed from SIESTA's by a median 1.9%, and by at most 17%.", "adhesion": "Works of adhesion missed our lab check, on 12 similar pairs, nearly all with Cu. Clean cells at 0 K differed from the measurements, most of which were made hot, by 99% of their size on average (10 too high).", "our_tests_of_these_stacks": "In 12 stacks, longer leads with refined k-points moved the resistance by under 4%, but by 9% through graphene. In eight, denser k-points moved the work by under 1%. Relaxing 4 Å more of each lead moved the work by up to 3%, and the resistance by up to 4% in six joins and by 5, 9 and 21% through three crystalline films. In 12 joins drawn at random, a search of twice the effort from another seed found a form over 0.01 J/m² lower once, by 0.02 J/m². Another orientation can change both values far more. ", "limits": "A real join is often rough, mixed or contaminated. A small repeat has no widely spaced misfit dislocations, and fixes the crystals' orientation and strain."}, "layers_in_r²SCAN": {"lower Ti": {"crystal": "hcp", "surface_cells": 7, "principal_strains_in_the_plane_percent": [0.5, 0.3], "strain_along_the_normal_percent": -0.3}, "upper MoSi2": {"crystal": "C11b", "surface_cells": 3, "principal_strains_in_the_plane_percent": [-0.3, -0.5], "strain_along_the_normal_percent": 0.1, "least_angle_between_its_closest_rows_and_those_of_the_crystal_below_deg": 19}, "atoms_added_to_the_lower_and_the_upper_lead's_perfect_face": [0, 0]}, "resistance": {"by_method": {"r²SCAN": {"specific_resistance_fOhm_m2": 10.2, "conductance_per_fOhm_m2": 0.06493, "perfect_crystal's_ballistic_conductance_per_fOhm_m2": {"lower Ti": 0.671, "upper MoSi2": 0.113}, "percent_of_channels_reflected": {"lower Ti": 90.3, "upper MoSi2": 42.4}, "percent_that_must_reflect_for_want_of_a_channel_at_the_same_wavevector_of_this_cell": {"lower Ti": 83.0, "upper MoSi2": 1.0}, "program's_estimate_of_the_k_sum's_error_in_the_conductance_percent": 1.0}, "PBEsol": {"specific_resistance_fOhm_m2": 9.56, "conductance_per_fOhm_m2": 0.06912, "perfect_crystal's_ballistic_conductance_per_fOhm_m2": {"lower Ti": 0.7, "upper MoSi2": 0.119}, "percent_of_channels_reflected": {"lower Ti": 90.1, "upper MoSi2": 42.0}, "percent_that_must_reflect_for_want_of_a_channel_at_the_same_wavevector_of_this_cell": {"lower Ti": 84.0, "upper MoSi2": 6.0}, "change_in_the_resistance_on_every_other_k_point_percent": -4.5}, "LAK": {"specific_resistance_fOhm_m2": 11.8, "conductance_per_fOhm_m2": 0.05727, "perfect_crystal's_ballistic_conductance_per_fOhm_m2": {"lower Ti": 0.642, "upper MoSi2": 0.103}, "percent_of_channels_reflected": {"lower Ti": 91.1, "upper MoSi2": 44.5}, "percent_that_must_reflect_for_want_of_a_channel_at_the_same_wavevector_of_this_cell": {"lower Ti": 84.0, "upper MoSi2": 0.0}, "program's_estimate_of_the_k_sum's_error_in_the_conductance_percent": 1.0}}, "range_across_methods_as_percent_of_their_mean": 21.6, "what_it_adds_to_a_via_of_10_by_10_nm_in_r²SCAN_ohm": 102, "specific_resistance_if_the_join_scattered_every_electron_at_random_from_r²SCAN's_leads_fOhm_m2": 5.18}, "adhesion": {"lower Ti | upper MoSi2": {"work_of_adhesion_J_m2": {"r²SCAN": 3.99, "PBEsol": 4.31, "RPBE": 3.56}, "work_functions_of_the_parted_faces_in_r²SCAN_eV": {"lower half": 4.01, "upper half": 4.12}}}, "with_copper_for_comparison": {"Ti(0001) | Cu(111)": {"specific_resistance_fOhm_m2": {"r²SCAN": 4.8, "PBEsol": 4.22, "LAK": 5.12}, "work_of_adhesion_J_m2": {"r²SCAN": 3.36, "PBEsol": 3.66, "RPBE": 2.77}}, "Cu(111) | MoSi2(110)": {"specific_resistance_fOhm_m2": {"r²SCAN": 14.8, "PBEsol": 13.5, "LAK": 16.3}, "work_of_adhesion_J_m2": {"r²SCAN": 2.84, "PBEsol": 3.14, "RPBE": 2.22}}}, "bonds_and_charges_in_r²SCAN": {"lower Ti | upper MoSi2": {"spacing_of_the_two_first_layers_A": 2.31, "their_ranges_of_heights_A": [0.23, 0.43], "pairs_of_the_two_materials": {"Ti-Si": {"shortest_A": 2.44, "within_3.07_A": {"per_nm2": 24.7, "mean_A": 2.7}}, "Ti-Mo": {"shortest_A": 2.61, "within_3.48_A": {"per_nm2": 15.2, "mean_A": 2.99}}}, "atoms_at_the_interface": {"lower Ti": {"Ti": {"atoms": 7, "mean_hirshfeld_moment_muB": 0.0}}, "upper MoSi2": {"Mo": {"atoms": 3, "mean_hirshfeld_moment_muB": 0.0}, "Si": {"atoms": 6, "mean_hirshfeld_moment_muB": 0.0}}}}, "the leads' deeper relaxed planes": {"lower Ti": {"Ti": {"atoms": 14, "mean_hirshfeld_moment_muB": 0.03}}, "upper MoSi2": {"Mo": {"atoms": 6, "mean_hirshfeld_moment_muB": 0.0}, "Si": {"atoms": 12, "mean_hirshfeld_moment_muB": 0.0}}}}, "notes": ["In r²SCAN, PBEsol and LAK: a crystal's potential in the slab strays from its bulk's by over 0.15 eV somewhere, so the slab may be too short.", "In r²SCAN, PBEsol and LAK: a crystal has few channels. ", "r²SCAN found moments of up to 1.5 μB in the stack and 1.5 μB in the lower half, counting the slab's far faces.", "PBEsol found moments of up to 0.8 μB in the stack and 0.8 μB in the lower half, counting the slab's far faces.", "RPBE found moments of up to 1.2 μB in the stack and 1.2 μB in the lower half, counting the slab's far faces."], "structure": {"about": "The relaxed slab. Its first 14 atoms and its next 18 are perfect crystal, which the lower and the upper lead continue.", "cell_A": [[7.8019, 0.0, 0.0], [-3.9102, 6.7513, 0.0], [0.0, 0.0, 34.0]], "atoms_A": [["Ti", 0.0, -0.001, 8.812], ["Ti", -0.562, 2.892, 8.812], ["Ti", -1.123, 5.786, 8.812], ["Ti", 2.226, 1.928, 8.812], ["Ti", 1.665, 4.821, 8.812], ["Ti", 5.014, 0.963, 8.812], ["Ti", 4.453, 3.857, 8.812], ["Ti", -2.793, 5.467, 6.5], ["Ti", 0.556, 1.609, 6.5], ["Ti", -0.006, 4.502, 6.5], ["Ti", 3.343, 0.644, 6.5], ["Ti", 2.782, 3.538, 6.5], ["Ti", 2.221, 6.431, 6.5], ["Ti", 5.57, 2.573, 6.5], ["Mo", -2.199, 6.661, 24.899], ["Mo", 5.609, 2.16, 24.899], ["Mo", 1.705, 4.41, 24.899], ["Si", 0.4, 2.147, 24.899], ["Si", 4.298, 4.398, 24.899], ["Si", 0.394, 6.648, 24.899], ["Si", 3.015, 2.172, 24.899], ["Si", -0.889, 4.423, 24.899], ["Si", 3.009, 6.673, 24.899], ["Mo", -0.247, 5.535, 27.166], ["Mo", -0.241, 1.034, 27.166], ["Mo", 3.657, 3.285, 27.166], ["Si", 2.352, 1.022, 27.166], ["Si", -1.552, 3.272, 27.166], ["Si", 2.346, 5.523, 27.166], ["Si", 4.967, 1.047, 27.166], ["Si", 1.063, 3.297, 27.166], ["Si", -2.841, 5.548, 27.166], ["Ti", -2.753, 5.436, 15.936], ["Ti", 0.659, 1.618, 15.784], ["Ti", -0.067, 4.389, 15.801], ["Ti", 3.424, 0.699, 15.761], ["Ti", 2.707, 3.634, 15.774], ["Ti", 2.096, 6.518, 15.759], ["Ti", 5.559, 2.483, 15.702], ["Ti", 3.897, 6.704, 13.547], ["Ti", -0.545, 2.853, 13.492], ["Ti", -1.168, 5.793, 13.548], ["Ti", 2.251, 1.943, 13.488], ["Ti", 1.626, 4.838, 13.502], ["Ti", 5.003, 0.959, 13.405], ["Ti", 4.48, 3.898, 13.519], ["Ti", -2.794, 5.474, 11.19], ["Ti", 0.545, 1.596, 11.181], ["Ti", -0.011, 4.513, 11.187], ["Ti", 3.331, 0.629, 11.156], ["Ti", 2.786, 3.537, 11.189], ["Ti", 2.239, 6.427, 11.158], ["Ti", 5.561, 2.589, 11.154], ["Mo", 3.701, 3.26, 18.157], ["Mo", -0.247, 5.58, 18.158], ["Mo", -0.273, 0.991, 18.154], ["Si", 2.392, 5.438, 18.057], ["Si", 2.277, 1.016, 18.048], ["Si", -1.532, 3.362, 18.002], ["Si", -2.865, 5.525, 18.374], ["Si", 4.975, 1.04, 17.941], ["Si", 1.069, 3.276, 17.982], ["Mo", 5.615, 2.157, 20.372], ["Mo", 1.706, 4.402, 20.357], ["Mo", -2.197, 6.677, 20.416], ["Si", 4.295, 4.372, 20.427], ["Si", 0.406, 6.666, 20.332], ["Si", 0.398, 2.161, 20.324], ["Si", -0.883, 4.413, 20.343], ["Si", 2.997, 6.665, 20.358], ["Si", 3.01, 2.154, 20.332], ["Mo", -0.24, 1.033, 22.645], ["Mo", 3.652, 3.283, 22.649], ["Mo", -0.245, 5.536, 22.644], ["Si", -1.546, 3.273, 22.617], ["Si", 2.343, 5.526, 22.623], ["Si", 2.358, 1.032, 22.643], ["Si", 1.058, 3.294, 22.617], ["Si", -2.841, 5.545, 22.643], ["Si", 4.969, 1.042, 22.611]]}, "run_times": ["r²SCAN relaxation of a bulk crystal, in our DFT code (2 atoms): 5 s on 8 vCPUs (AMD EPYC).", "r²SCAN relaxation of a bulk crystal, in our DFT code (3 atoms): 11 s on 16 vCPUs (AMD EPYC).", "r²SCAN relaxation of the bulk crystals on their common plane lattice, in our DFT code (3 atoms): 56 s on 16 vCPUs (AMD EPYC 9755).", "search for the stack's forms with the learned potentials PET-MAD-XS and PET-MAD, 2 runs (80 atoms): 368 to 539 s each on 16 vCPUs (AMD EPYC).", "r²SCAN relaxation of the stack, in our DFT code, 4 runs (80 atoms): 472 to 738 s each on 16 vCPUs (AMD EPYC, Intel Xeon).", "r²SCAN single point, in our DFT code, 4 runs (35 to 80 atoms): 238 to 2,045 s each on 16 vCPUs (AMD EPYC, Intel Xeon).", "r²SCAN single point, in our DFT code (80 atoms): 977 s on 32 vCPUs (Intel Xeon).", "r²SCAN relaxation of one of the parted halves, in our DFT code, 3 runs (35 to 45 atoms): 40 to 157 s each on 16 vCPUs (AMD EPYC, Intel Xeon).", "PBEsol relaxation of a bulk crystal, in our DFT code, 2 runs (2 to 3 atoms): 9 to 13 s each on 16 vCPUs (AMD EPYC).", "PBEsol single point, in our DFT code, 2 runs (35 to 45 atoms): 354 to 1,767 s each on 16 vCPUs (Intel Xeon).", "RPBE relaxation of a bulk crystal, in our DFT code, 2 runs (2 to 3 atoms): 10 to 14 s each on 16 vCPUs (AMD EPYC).", "RPBE single point, in our DFT code, 2 runs (35 to 45 atoms): 139 to 203 s each on 16 vCPUs (AMD EPYC, Intel Xeon).", "PBEsol single point, in our DFT code (80 atoms): 201 s on 32 vCPUs (Intel Xeon).", "RPBE single point, in our DFT code (80 atoms): 18 s on one H100.", "r²SCAN transmission in our DFT code, 2 runs (160 atoms): 67 to 293 s each on one H100.", "PBEsol transmission in our DFT code (160 atoms): 50 s on one H100.", "LAK transmission in our DFT code, 2 runs (160 atoms): 75 to 374 s each on one H100."]}